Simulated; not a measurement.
{"material": "amorphous SiO₂/largely crystalline HfO₂ with an oxide layer of 50% Ba and 50% Te", "family": "dipole layers between amorphous silica and largely crystalline hafnia", "design": {"dopant": "Te", "codopant": "Ba", "share": 50}, "added_cations_1e14_per_cm2": {"Ba": 3.63, "Te": 3.63}, "method": "Learned potentials made this structure. NEP89 quenched the two films, and PET-MAD relaxed them, and then, with every mass set to 25 u, melted the middle of the stack at 5000 K, held it at 3200 K for 4.5 ps, cooled it to 1400 K in 9 ps and then to 100 K, and relaxed it. r²SCAN at 500 eV (PAW, Γ point, dipole correction) then relaxed it for up to 12 steps, towards 0.12 eV/Å. Atoms tagged 0 stayed where the potentials put them, and those tagged 2 moved as one body. The undoped stacks' and crystalline oxides' values were calculated beforehand in the DFT code, with the same PAW files. A threshold shift is the vacuum step of a blank, which is the same stack with a layer of HfO₂, less this stack's.", "check_against_measurements": "This method missed its check: for six elements, differences between mean shifts were 0.32 V off, where 0.25 was allowed and predicting no change gives 0.44. That supports a large change's direction, and not its size. The other quantities are unchecked. No measured shift was compared for Ba. No measured shift was compared for Te.", "limits": "There is no silicon channel, gate metal or fixed charge, and the layer was put at the interface by hand. The potentials have no explicit long-range electrostatics. PET-MAD's energies favour large dipoles more than r²SCAN's do, so it probably exaggerates differences between layers. The slab's free faces can set its gap. The melt's height is fixed by an assumed volume for each oxide, which the added thickness mostly repeats.", "note": "This is one small glass. Its step scatters from glass to glass by 0.6 to 1.2 V, depending on the layer, so only the mean of many is a prediction. A state's shares are as the DFT code divides it among the atoms, and another division would give other shares.", "zero_of_the_shifts": "The blank only adds HfO₂ to HfO₂, which should shift nothing, yet its vacuum step lies 0.26 ± 0.05 V from that of the stack with no layer, for an unknown cause. So the zero of these shifts is unsure by about that much, and those from the blank were mostly more negative than the measured ones.", "threshold_shift_of_all_cells_V": {"mean": -1.042, "standard_error": 0.08, "cells": 127, "mean_from_the_stack_with_no_layer": -0.766}, "r2SCAN": {"vacuum_step_hafnia_less_silica_eV": -0.55, "slab_gap_eV": 3.79, "highest_filled_state_shares": {"Si": 0.0, "O": 0.95, "Hf": 0.05, "Ba": 0.0, "Te": 0.0}, "lowest_empty_state_shares": {"Si": 0.01, "O": 0.51, "Hf": 0.02, "Ba": 0.03, "Te": 0.44}, "threshold_shift_V": -0.302, "largest_force_left_eV_per_angstrom": 1.024, "dopants": {"Ba": {"effective_coordination_number": 5.51, "oxygen_bond_angstrom": 2.697, "share_of_its_oxygens_on_Si": 0.37, "share_of_its_oxygens_on_Hf": 0.47}, "Te": {"effective_coordination_number": 3.08, "oxygen_bond_angstrom": 1.911, "share_of_its_oxygens_on_Si": 0.09, "share_of_its_oxygens_on_Hf": 0.45}}, "Si_O_Si_bridges": 46, "oxygens_on_one_Si": 4, "O_O_bonds": 0}, "structure_from_the_learned_potentials": {"cell_angstrom": [10.5, 10.5, 30.0], "elements": "Si O Si O O O O O O Si O O O O Si Si O Si O Si O O O O Si O Si Si O O Si O O Si Si Si O O O Si O Si O O O Si Si Si Si O O O O O O O O O O O Si Si O O Si O O Si O O O O O O O Hf Hf O O Hf O O O Hf O O Hf O Hf O O Hf O Hf O O Hf Hf O O Hf O O Hf O O O O Hf Hf Hf O O O O O Hf O Hf O O O O O O O O Hf Hf O O O Hf Hf Hf O O O O O O Hf Hf O Ba O O O Te O O O Ba O O Te Te O Ba O Te O Ba O", "tags": "00010100001101010001111001111001111101100101001000011001000111011110001111212111112121212121211111221211212122221112212222211211122122121222122211111111111111111111", "positions_angstrom": [[9.522, 5.212, 6.505], [1.116, 10.161, 7.715], [8.882, 2.516, 6.498], [1.78, 10.322, 12.397], [2.77, 6.05, 5.672], [8.357, 2.932, 12.499], [8.828, 3.955, 5.721], [6.67, 3.954, 9.071], [2.35, 8.626, 5.79], [1.227, 9.735, 6.125], [9.29, 5.528, 12.487], [6.396, 5.682, 14.6], [7.623, 1.512, 6.231], [4.519, 8.194, 10.256], [9.323, 7.994, 6.444], [3.449, 4.435, 9.214], [2.025, 3.406, 5.41], [4.542, 7.228, 8.955], [2.175, 1.933, 7.46], [2.777, 0.533, 11.326], [8.721, 1.186, 10.553], [0.806, 1.968, 9.591], [2.563, 2.126, 11.555], [5.944, 7.46, 8.136], [6.15, 8.318, 6.756], [4.281, 10.495, 11.586], [8.287, 6.7, 11.801], [10.111, 7.809, 9.574], [2.603, 0.222, 9.731], [8.635, 5.38, 7.872], [1.447, 2.0, 6.003], [7.343, 9.504, 10.57], [6.333, 2.124, 11.002], [7.319, 9.314, 12.182], [9.343, 4.034, 11.806], [1.427, 2.94, 10.741], [1.71, 0.561, 5.282], [4.303, 3.108, 9.587], [5.876, 8.743, 12.576], [3.375, 7.465, 6.24], [9.518, 6.581, 5.662], [7.707, 1.633, 11.735], [7.717, 8.217, 6.337], [4.324, 5.738, 9.565], [3.365, 7.484, 7.866], [2.111, 4.739, 6.386], [2.348, 9.311, 13.597], [8.258, 4.146, 8.847], [6.875, 0.624, 7.397], [3.033, 4.495, 7.681], [9.944, 7.774, 7.95], [7.554, 0.348, 12.76], [2.115, 4.296, 10.15], [5.924, 9.937, 6.849], [8.842, 2.826, 8.096], [9.891, 9.416, 9.929], [4.935, 7.755, 5.785], [0.576, 4.932, 6.884], [10.242, 9.147, 5.756], [0.951, 7.251, 10.153], [8.551, 10.263, 9.768], [5.836, 2.644, 9.528], [5.98, 1.523, 8.389], [8.814, 7.04, 10.316], [4.518, 8.883, 11.712], [8.973, 4.232, 10.27], [8.359, 8.132, 12.651], [1.67, 0.915, 8.613], [10.326, 1.927, 6.126], [8.086, 10.448, 8.242], [6.807, 6.057, 11.84], [3.326, 8.317, 12.645], [3.162, 6.457, 19.015], [4.096, 5.705, 12.693], [1.424, 4.632, 24.713], [1.414, 10.26, 19.137], [8.429, 6.077, 23.183], [8.414, 1.1, 21.034], [8.463, 8.866, 20.842], [10.158, 7.699, 20.552], [0.548, 3.808, 17.901], [1.47, 1.088, 21.019], [6.672, 2.242, 22.707], [10.22, 2.301, 20.612], [1.417, 2.189, 24.65], [3.23, 3.92, 18.976], [3.173, 3.485, 24.289], [10.174, 6.121, 19.232], [6.674, 3.492, 24.294], [1.296, 3.611, 20.569], [4.927, 9.883, 24.71], [3.177, 2.479, 20.517], [10.171, 7.484, 22.692], [3.177, 7.766, 20.603], [8.641, 3.584, 20.351], [1.38, 8.826, 20.678], [8.391, 10.302, 19.324], [4.958, 10.3, 19.409], [6.677, 10.211, 22.896], [8.43, 9.889, 24.708], [6.692, 2.523, 20.507], [3.177, 4.956, 22.898], [1.503, 6.313, 21.036], [6.671, 7.777, 20.624], [10.173, 10.211, 22.886], [4.899, 1.115, 21.025], [3.172, 2.234, 22.702], [1.007, 6.258, 16.792], [4.927, 0.826, 23.188], [10.177, 8.738, 24.276], [1.425, 0.823, 23.175], [10.166, 2.238, 22.696], [3.19, 1.148, 18.994], [3.229, 10.042, 14.705], [8.349, 6.325, 21.026], [8.425, 2.196, 24.659], [4.927, 6.074, 23.186], [6.639, 6.464, 19.073], [3.178, 8.737, 24.28], [6.687, 7.49, 22.701], [3.18, 7.483, 22.697], [3.179, 10.207, 22.889], [4.921, 4.635, 24.718], [3.272, 9.107, 19.04], [4.899, 6.333, 21.012], [1.426, 7.441, 24.645], [4.919, 8.882, 20.919], [1.554, 5.16, 19.287], [8.252, 5.244, 19.234], [8.436, 7.446, 24.658], [6.676, 4.962, 22.904], [6.668, 9.154, 19.137], [8.425, 0.83, 23.181], [1.426, 6.069, 23.179], [4.912, 5.109, 19.323], [4.92, 2.192, 24.663], [8.713, 5.272, 17.141], [4.932, 7.442, 24.656], [8.426, 4.64, 24.714], [10.176, 4.956, 22.894], [4.936, 3.611, 20.782], [6.682, 8.739, 24.286], [10.172, 3.486, 24.285], [1.428, 9.883, 24.7], [3.328, 7.951, 16.636], [6.112, 1.69, 15.918], [10.174, 1.054, 19.068], [6.604, 3.95, 18.945], [5.64, 4.826, 12.977], [6.653, 1.15, 19.104], [1.252, 8.304, 14.191], [4.64, 3.777, 14.851], [3.261, 1.497, 16.304], [0.376, 3.51, 11.861], [8.125, 10.302, 17.139], [10.401, 4.782, 16.442], [5.98, 4.361, 16.045], [10.055, 8.994, 18.896], [1.658, 6.313, 12.243], [1.529, 10.034, 17.185], [6.537, 10.41, 16.086], [4.878, 5.429, 17.124], [10.151, 8.723, 16.229], [5.037, 10.053, 17.224]]}, "structure_after_r2SCAN": {"cell_angstrom": [10.5, 10.5, 30.0], "elements": "Si O Si O O O O O O Si O O O O Si Si O Si O Si O O O O Si O Si Si O O Si O O Si Si Si O O O Si O Si O O O Si Si Si Si O O O O O O O O O O O Si Si O O Si O O Si O O O O O O O Hf Hf O O Hf O O O Hf O O Hf O Hf O O Hf O Hf O O Hf Hf O O Hf O O Hf O O O O Hf Hf Hf O O O O O Hf O Hf O O O O O O O O Hf Hf O O O Hf Hf Hf O O O O O O Hf Hf O Ba O O O Te O O O Ba O O Te Te O Ba O Te O Ba O", "tags": "00010100001101010001111001111001111101100101001000011001000111011110001111212111112121212121211111221211212122221112212222211211122122121222122211111111111111111111", "positions_angstrom": [[9.522, 5.212, 6.505], [1.116, 10.161, 7.715], [8.882, 2.516, 6.498], [1.734, 10.307, 12.256], [2.77, 6.05, 5.672], [8.33, 2.924, 12.488], [8.828, 3.955, 5.721], [6.67, 3.954, 9.071], [2.35, 8.626, 5.79], [1.227, 9.735, 6.125], [9.252, 5.522, 12.494], [6.446, 5.163, 14.426], [7.623, 1.512, 6.231], [4.572, 8.252, 10.196], [9.323, 7.994, 6.444], [3.432, 4.434, 9.216], [2.025, 3.406, 5.41], [4.542, 7.228, 8.955], [2.175, 1.933, 7.46], [2.791, 0.555, 11.287], [8.729, 1.18, 10.552], [0.786, 1.94, 9.593], [2.546, 2.137, 11.559], [5.944, 7.46, 8.136], [6.15, 8.318, 6.756], [4.283, 10.519, 11.584], [8.269, 6.714, 11.793], [10.178, 7.833, 9.568], [2.676, 0.277, 9.682], [8.635, 5.38, 7.872], [1.447, 2.0, 6.003], [7.377, 9.486, 10.565], [6.327, 2.087, 10.972], [7.311, 9.312, 12.174], [9.31, 4.039, 11.806], [1.397, 2.922, 10.739], [1.71, 0.561, 5.282], [4.3, 3.12, 9.582], [5.854, 8.764, 12.554], [3.375, 7.465, 6.24], [9.518, 6.581, 5.662], [7.694, 1.622, 11.717], [7.717, 8.217, 6.337], [4.272, 5.757, 9.61], [3.365, 7.484, 7.866], [2.111, 4.739, 6.386], [2.269, 9.243, 13.412], [8.258, 4.146, 8.847], [6.875, 0.624, 7.397], [3.033, 4.495, 7.681], [9.944, 7.774, 7.95], [7.545, 0.348, 12.752], [2.085, 4.272, 10.13], [5.924, 9.937, 6.849], [8.842, 2.826, 8.096], [9.935, 9.442, 9.906], [4.935, 7.755, 5.785], [0.576, 4.932, 6.884], [10.242, 9.147, 5.756], [1.046, 7.28, 10.072], [8.577, 10.257, 9.763], [5.831, 2.646, 9.522], [5.98, 1.523, 8.389], [8.922, 7.068, 10.362], [4.516, 8.904, 11.662], [8.977, 4.235, 10.263], [8.353, 8.148, 12.686], [1.67, 0.915, 8.613], [10.326, 1.927, 6.126], [8.086, 10.448, 8.242], [6.788, 6.152, 11.786], [3.283, 8.274, 12.478], [2.984, 5.52, 18.554], [4.011, 5.655, 13.141], [1.23, 3.708, 24.325], [1.194, 9.355, 18.787], [8.235, 5.153, 22.795], [8.223, 0.174, 20.65], [8.254, 7.951, 20.445], [9.95, 6.792, 20.142], [0.808, 3.379, 17.047], [1.251, 0.152, 20.644], [6.478, 1.317, 22.319], [10.013, 1.366, 20.248], [1.223, 1.265, 24.262], [3.051, 2.958, 18.614], [2.978, 2.56, 23.901], [10.044, 5.217, 18.799], [6.48, 2.567, 23.906], [1.068, 2.661, 20.095], [4.733, 8.959, 24.322], [2.995, 1.559, 20.18], [9.976, 6.56, 22.304], [2.994, 6.815, 20.188], [8.492, 2.681, 19.973], [1.174, 7.877, 20.275], [8.162, 9.405, 18.951], [4.744, 9.391, 19.054], [6.483, 9.287, 22.508], [8.236, 8.965, 24.319], [6.521, 1.627, 20.148], [2.983, 4.031, 22.51], [1.351, 5.375, 20.645], [6.465, 6.844, 20.214], [9.979, 9.286, 22.498], [4.681, 0.198, 20.665], [2.978, 1.31, 22.314], [0.364, 5.812, 15.647], [4.733, -0.098, 22.799], [9.983, 7.814, 23.888], [1.23, -0.101, 22.787], [9.971, 1.314, 22.308], [2.976, 0.23, 18.682], [3.148, 9.911, 14.547], [8.178, 5.41, 20.613], [8.231, 1.272, 24.271], [4.733, 5.15, 22.798], [6.466, 5.533, 18.645], [2.984, 7.812, 23.892], [6.493, 6.565, 22.313], [2.986, 6.559, 22.309], [2.985, 9.283, 22.501], [4.727, 3.711, 24.33], [3.058, 8.192, 18.644], [4.708, 5.404, 20.586], [1.232, 6.517, 24.257], [4.72, 7.952, 20.524], [1.404, 4.251, 18.904], [8.094, 4.33, 18.84], [8.242, 6.521, 24.27], [6.482, 4.038, 22.516], [6.464, 8.238, 18.727], [8.23, -0.094, 22.793], [1.232, 5.145, 22.791], [4.76, 4.146, 18.882], [4.726, 1.268, 24.275], [8.599, 4.29, 16.793], [4.738, 6.518, 24.268], [8.232, 3.716, 24.326], [9.981, 4.032, 22.505], [4.763, 2.697, 20.384], [6.488, 7.815, 23.898], [9.978, 2.561, 23.897], [1.234, 8.959, 24.312], [3.024, 7.448, 16.123], [5.519, 1.359, 16.278], [9.959, 0.181, 18.658], [6.479, 3.024, 18.591], [5.535, 4.69, 12.823], [6.43, 0.236, 18.786], [1.159, 8.204, 13.906], [5.025, 3.053, 14.118], [2.784, 1.208, 16.294], [0.343, 3.497, 11.855], [7.768, 9.726, 16.732], [10.151, 4.112, 15.767], [6.122, 3.452, 15.592], [9.821, 8.116, 18.483], [1.647, 6.223, 12.189], [1.309, 9.289, 16.837], [6.146, 10.107, 15.809], [4.751, 4.105, 16.691], [9.816, 8.263, 15.699], [4.818, 9.29, 16.875]]}, "run_times": ["melt and quench of 2 cells with the learned potential PET-MAD, 64 runs (164 atoms): 2,436 to 5,922 s each on 4 vCPUs (AMD EPYC, Intel Xeon).", "r²SCAN relaxation, 127 runs (164 atoms): 134 to 1,048 s each on 16 vCPUs (AMD EPYC, Intel Xeon).", "HSE06 single point, 4 runs (164 atoms): 400 to 877 s each on 16 vCPUs (AMD EPYC, Intel Xeon)."]}